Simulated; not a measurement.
{"formula": "C11H10AgN3O3", "space_group": "P2/c", "property": "refractive index and optical absorption", "method": {"name": "r²SCAN+rVV10 by independent particles, moved to HSE06's gap, without excitons, local fields, phonons or spin–orbit coupling", "program": "dft", "known_error": "In our tests on 54 crystals with direct gaps over 1.2 eV, it missed the refractive index measured below the gap by 3% on average, while Abbe numbers were about a quarter too high, and absorption near the edge was often only half the measured."}, "notes": ["Local fields would lower the index and the absorption most for light polarised perpendicular to its chains.", "The onsets share the error of HSE06's gap. In our tests on 80 compounds of Cu or Ag, HSE06 missed the measured gap by 0.35 eV on average, and was usually too narrow.", "Coordinates of k are in the reciprocal axes of the conventional cell.", "The remaining notes are on the crystal's structure and ground state.", "r²SCAN+rVV10 puts Cu's and Ag's filled d levels too high, so such a compound's gap is typically 0.6 to 1.1 eV too narrow, and can close."], "structure": {"cell": {"a": 5.392, "b": 8.118, "c": 12.445, "beta": 93.45}, "sites": [["Ag", "2e", 0, 0.2559, 0.25], ["C", "2f", 0.5, 0.4887, 0.25], ["C", "4g", 0.2827, 0.3022, 0.9815], ["C", "4g", 0.2847, 0.3949, 0.0753], ["C", "4g", 0.3177, 0.2002, 0.4589], ["C", "4g", 0.4868, 0.2041, 0.9637], ["C", "4g", 0.4886, 0.3867, 0.1492], ["O", "2e", 0, 0.7324, 0.25], ["O", "4g", 0.0829, 0.0356, 0.6724], ["N", "2e", 0, 0.8869, 0.25], ["N", "4g", 0.3163, 0.2888, 0.3678], ["H", "4g", 0.1272, 0.3066, 0.9221], ["H", "4g", 0.1339, 0.4779, 0.0913], ["H", "4g", 0.1564, 0.1236, 0.4692], ["H", "4g", 0.3359, 0.4318, 0.7488], ["H", "4g", 0.4987, 0.1313, 0.8912]], "relaxed_in": "r²SCAN+rVV10", "starting_structure": "a measured one from the Crystallography Open Database"}, "values": {"refractive_index_at_long_wavelengths": 1.8, "electronic_permittivity": 3.25, "refractive_index_at_589_nm": 1.85, "refractive_index_at_589_nm_by_polarisation": {"along b": 1.78, "at 12° from a": 1.85, "at 16° from c": 1.92}, "birefringence_at_long_wavelengths": 0.127, "birefringence_at_589_nm": 0.145, "abbe_number": 23, "onset_of_direct_absorption_at_1_per_μm_eV": 4.01, "onset_above_band_gap_eV": 0.04, "onset_of_direct_absorption_at_10_per_μm_eV": 4.08, "direct_absorption_at_589_nm_per_μm": 0, "efficiency_of_an_ideal_solar_cell_0.5_μm_thick_by_direct_absorption_percent": 0.0}, "ground_state": {"method": "r²SCAN+rVV10", "program": "dft", "energy_above_hull_meV_per_atom": 367, "magnetic_order": "none"}, "notes_on_the_results": {"notes": ["Every transition is moved up by 1.12 eV, which makes the least direct gap 4.01 eV, as in HSE06. The band gap in HSE06 is 3.97 eV, and without phonons nothing is absorbed between the two.", "The transition across r²SCAN+rVV10's least direct gap, at a point near k = (0, 0.5, 0.25), is weak: its Kane energy 2|p|²/m is 0.42 eV, as a mean over polarisations. That is summed over the 2 transitions within about 0.03 eV of the lowest. The first transition at that point whose mean Kane energy is 1 eV or more lies 1.09 eV higher. But absorption is strong just above that gap, so the transition across the least direct gap doesn't describe the edge.", "Some polarisation reaches 1 per μm at 4.01 eV, and at 4.21 eV all of them do, a spread of 0.20 eV. The first polarisation lies at 21° from c and the last at 20° from a, 85° apart.", "Up to 11 eV, the mean ε₂, smoothed, has peaks of 1.0 at 4.2 eV, 3.5 at 6.1 eV and 5.7 at 6.8 eV.", "The remaining notes are on the crystal's structure and ground state.", "Its volume ends 6% smaller than in the measured structure from which it began. The calculation leaves out thermal and zero-point expansion."]}, "run_times": {"this_property": ["HSE06 single point with band energies (56 atoms, 24 k-points, bands at 7 k-points): 53 s on 32 vCPUs (AMD EPYC).", "r²SCAN+rVV10 single point with independent-particle optics, 2 runs (56 atoms, 36 k-points): 26 s (1 k-point for the optics, 78 empty bands) and 4.1 min (133 empty bands) on 16 vCPUs (AMD EPYC).", "Together these used 1.7 vCPU-hours."]}}